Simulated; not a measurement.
{"formula": "Sr2GeF8", "space_group": "C2/m", "property": "band gap", "method": {"name": "HSE06, without phonons or spin–orbit coupling, but for the values that name the coupling", "program": "dft"}, "values": {"band_gap_eV": 7.71, "gap_type": "direct", "valence_top_at": "Γ", "conduction_bottom_at": "Γ", "least_direct_gap_eV": 7.71, "band_gap_with_spin_orbit_eV": 7.71}, "structure": {"cell": {"a": 9.854, "b": 7.479, "c": 4.677, "beta": 109.62}, "sites": [["Sr", "4i", 0.336, 0, 0.644], ["Ge", "2a", 0, 0, 0], ["F", "4i", 0.111, 0, 0.7727], ["F", "4i", 0.4069, 0, 0.1931], ["F", "8j", 0.1172, 0.1695, 0.242]], "relaxed_in": "r²SCAN", "starting_structure": "a calculated one from the Alexandria database"}, "ground_state": {"method": "r²SCAN", "program": "dft", "energy_above_hull_meV_per_atom": 22, "band_gap_eV": 6.3, "magnetic_order": "none"}, "notes_on_the_results": {"notes": ["Spin–orbit coupling doesn't change the gap in r²SCAN on this structure, and so is taken not to change HSE06's."], "on_the_method": {"known_error": "In our tests on 19 halides to which it gave over 6 eV, HSE06 was 2 eV narrower than the measured gap on average."}}, "run_times": {"this_property": ["HSE06 single point with band energies (11 atoms, 36 k-points, bands at 5 k-points): 16 s on 16 vCPUs (AMD EPYC).", "r²SCAN+SOC single point with band energies (11 atoms, 60 k-points, with a search for the band edges over many further k-points): 16 s on 16 vCPUs (AMD EPYC).", "Together these used 8.5 vCPU-minutes.", "Of these, the runs added for a study of the band edges with spin–orbit coupling (methods run: r²SCAN+SOC) used 4.3 vCPU-minutes.", "A calculation may also rest on runs that weren't added for it."]}}